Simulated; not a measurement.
{"formula": "C8H14N4O4S2Zn", "space_group": "C2/c", "property": "orbital make-up of the electronic states", "method": {"name": "r²SCAN+rVV10, with Löwdin's projections of the states", "program": "our DFT code", "known_error": "In our tests on 61 crystals, our DFT code and VASP agreed within 0.05 eV on a centre and 1 point on a share nine times in ten, but another choice of orbitals often changes a share by 10 to 60% of itself, and typically moves a centre by 0.1 eV, or by 0.3 for an early metal's d and 0.7 for a metal's p."}, "notes": ["Our DFT code projects the states on free atoms' orbitals, made orthogonal by Löwdin's method, and our own script averages over energy, so counts and shares are approximate.", "A shell's centre is the mean energy of the middle 80% of its filled states, over all its element's atoms, and its marks are the means around their 10% and 90% points. Its count includes its share of the bonds, so a formally empty shell has one too.", "What a shell has below the lowest energy that is counted, as in the 2s bands of N, O and F, is left out, so its count can be short.", "In our tests against measurement (in arXiv:1505.05245 and arXiv:2007.11150), r²SCAN put the d states of Zn and Cd 1.6 to 3.2 eV too high.", "Energies are from the valence-band top, and states are counted down to −12 eV, or −17 for Zn 3d. A shell may have gaps between its marks, so its centre is a mean and needn't be a level. Weight in a distant band can pull a mark far out, and the centre too.", "The shares of the highest filled and the lowest empty state are means over any states that are degenerate with them. Those within 0.3 eV can differ, since a flatter band nearby can outweigh that state.", "The rest of the states lies in shells that aren't named, such as most elements' outer s, or in no orbital, as between the atoms. Most metals' empty p shells aren't projected on, so their neighbours' counts and shares take in part of that weight.", "The remaining notes are on the crystal's structure and ground state.", "The gap in r²SCAN+rVV10 is typically 20 to 30% too narrow, by our tests."], "values": {"filled_shells": {"Zn 3d": {"electrons_per_atom": 10.0, "centre_eV": -5.02, "lower_mark_eV": -6.1, "upper_mark_eV": -3.7}, "C 2p": {"electrons_per_atom": 2.4, "centre_eV": -5.49, "lower_mark_eV": -9.0, "upper_mark_eV": -2.4}, "O 2p": {"electrons_per_atom": 4.8, "centre_eV": -3.36, "lower_mark_eV": -7.5, "upper_mark_eV": -0.9}, "N 2p": {"electrons_per_atom": 3.8, "centre_eV": -5.47, "lower_mark_eV": -9.9, "upper_mark_eV": -0.9}, "H 1s": {"electrons_per_atom": 0.6, "centre_eV": -6.16, "lower_mark_eV": -9.8, "upper_mark_eV": -3.4}, "S 3p": {"electrons_per_atom": 4.5, "centre_eV": -1.59, "lower_mark_eV": -5.2, "upper_mark_eV": -0.1}}, "shares_within_0.3_eV_of_the_valence_band_top_percent": {"S 3p": 79, "N 2p": 7, "O 2p": 6, "Zn 3d": 3, "C 2p": 2, "H 1s": 1, "the rest": 2}, "shares_within_0.3_eV_of_the_conduction_band_bottom_percent": {"C 2p": 68, "O 2p": 27, "H 1s": 1, "the rest": 4}, "shares_of_the_highest_filled_state_percent": {"S 3p": 80, "O 2p": 7, "N 2p": 6, "C 2p": 3, "Zn 3d": 2, "H 1s": 1, "the rest": 2}, "shares_of_the_lowest_empty_state_percent": {"C 2p": 67, "O 2p": 27, "H 1s": 1, "the rest": 5}}, "structure": {"cell": {"a": 14.661, "b": 8.935, "c": 11.747, "beta": 113.98}, "sites": [["Zn", "4e", 0, 0.0358, 0.25], ["C", "8f", 0.0315, 0.2736, 0.4659], ["C", "8f", 0.1087, 0.3913, 0.6716], ["C", "8f", 0.1843, 0.0719, 0.9115], ["C", "8f", 0.2396, 0.32, 0.01], ["O", "8f", 0.0957, 0.1212, 0.8473], ["O", "8f", 0.209, 0.0611, 0.4105], ["N", "8f", 0.0334, 0.3002, 0.578], ["N", "8f", 0.1004, 0.3331, 0.4333], ["H", "8f", 0.016, 0.2414, 0.8981], ["H", "8f", 0.0849, 0.4113, 0.7467], ["H", "8f", 0.1011, 0.2972, 0.3517], ["H", "8f", 0.1165, 0.4988, 0.6322], ["H", "8f", 0.1677, 0.3717, 0.4983], ["H", "8f", 0.1815, 0.3358, 0.7099], ["H", "8f", 0.1639, 0.3623, 0.9663], ["S", "8f", 0.0684, 0.1712, 0.1376]], "relaxed_in": "r²SCAN+rVV10", "starting_structure": "a measured one from the Crystallography Open Database"}, "ground_state": {"method": "r²SCAN+rVV10", "program": "our DFT code", "energy_above_hull_meV_per_atom": 155, "magnetic_order": "none"}, "notes_on_the_results": {"notes": ["The remaining notes are on the crystal's structure and ground state.", "Its volume ends 7% smaller than in the measured structure from which it began. The calculation leaves out thermal and zero-point expansion."]}, "run_times": {"this_property": ["Our DFT code, r²SCAN+rVV10 single point with density of states (66 atoms, 48 k-points, 384-point k-mesh for the density of states): 3.7 min on 16 vCPUs (AMD EPYC)."]}}